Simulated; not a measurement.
{"formula": "SrPdInGa", "space_group": "R3m", "property": "relaxed structure and formation energy", "method": {"name": "r²SCAN", "program": "dft", "known_error": "On alloys and other crystals with few anions or none in our tests, it missed measured formation enthalpies by 0.05 eV per atom and volumes by 1.5% on average. Its competing phases and elements may have used any of our builds. Put on one zero, their energies agreed within 0.13 meV per atom in nine of ten, but about one magnetic run in fifty ended in another state."}, "notes": ["A learned potential took the relaxation's first steps, and DFT finished it. No distortion of lower symmetry was looked for, except any that an order of spins or orbitals brings, so the crystal may be unstable against one.", "The hull is built from a list of measured and predicted phases of these elements, in the same method. Most of those were relaxed by a learned potential and then loosely by DFT, which in a few left the potential's cell as it was.", "In our tests the cohesive energies of 22 transition metals missed by 0.4 eV per atom on average, and a compound carries its elements' errors in proportion.", "The states at the Fermi level are averaged over about 0.1 eV.", "Our list of phases has no other structure of this formula, so none was compared."], "structure": {"cell": {"a": 4.469, "c": 17.251}, "sites": [["Sr", "3a", 0, 0, 0], ["Pd", "3a", 0, 0, 0.1959], ["In", "3a", 0, 0, 0.799], ["Ga", "3a", 0, 0, 0.5451]], "relaxed_in": "r²SCAN", "before_relaxation": {"source": "a calculated one from the Alexandria database", "space_group": "R3m", "cell": {"a": 4.484, "c": 17.519}, "sites": [["Sr", "3a", 0, 0, 0], ["Pd", "3a", 0, 0, 0.1984], ["In", "3a", 0, 0, 0.7969], ["Ga", "3a", 0, 0, 0.5479]]}}, "values": {"formation_energy_eV_per_atom": -0.622, "energy_above_hull_meV_per_atom": 92, "cohesive_energy_eV_per_atom": 3.41, "band_gap_eV": 0.0, "states_at_fermi_level_per_eV_per_atom": 0.54, "unenhanced_sommerfeld_coefficient_mJ_per_K2_per_mol_of_atoms": 1.28, "density_g_per_cm3": 6.32, "volume_Å3_per_atom": 24.86, "magnetic_order": "none", "dimensions_of_bonding": 3, "is_polar": true, "nearest_neighbours_Å": {"Pd–Ga": 2.59, "Pd–In": 2.8, "Sr–Ga": 3.32}, "neighbours": {"Sr": "3 Ga at 3.32 Å, 4 Pd (1 at 3.38 and 3 at 3.50 Å) and 4 In (3 at 3.44 and 1 at 3.47 Å)", "Pd": "3 Ga at 2.59 Å, 3 In at 2.80 Å and 4 Sr (1 at 3.38 and 3 at 3.50 Å)", "In": "3 Pd at 2.80 Å, 3 Ga at 2.92 Å and 4 Sr (3 at 3.44 and 1 at 3.47 Å)", "Ga": "3 Pd at 2.59 Å, 3 In at 2.92 Å and 3 Sr at 3.32 Å"}, "lowest_mixture_of_other_formulas": [{"formula": "SrPd3Ga2", "space_group": "P6/mmm", "share_of_atoms": 0.5, "formation_energy_eV_per_atom": -0.812, "structure_is_from": "OQMD"}, {"formula": "SrIn2", "space_group": "P6_3/mmc", "share_of_atoms": 0.375, "formation_energy_eV_per_atom": -0.621, "structure_is_from": "the Materials Project"}, {"formula": "SrGa2", "space_group": "P6/mmm", "share_of_atoms": 0.125, "formation_energy_eV_per_atom": -0.602, "structure_is_from": "the Materials Project"}], "energy_above_that_mixture_meV_per_atom": 92}, "notes_on_the_results": {"notes": ["The formation energy is relative to fcc Sr (ferromagnetic in r²SCAN, unlike the real metal; the moments lower that metal by about 8 meV per Sr atom), fcc Pd (ferromagnetic in r²SCAN, unlike the real metal; the moments lower that metal by about 10 meV per Pd atom), tetragonal In and α-Ga.", "No moments survive from a start with parallel spins."]}, "run_times": {"relaxation_and_ground_state": ["The learned potential PET-MAD, first guess at the structure, which DFT may not use (4 atoms): 14 s on 4 vCPUs (AMD EPYC).", "r²SCAN single point, 3 runs (4 atoms): from 6 s (108 k-points, spin-polarised) to 10 s (320 k-points, spin-polarised, light settings) on 4 vCPUs (AMD EPYC), summing to 23 s.", "r²SCAN relaxation (4 atoms, 500 k-points, 6 steps): 19 s on 4 vCPUs (AMD EPYC).", "r²SCAN relaxation (4 atoms, 2,560 k-points, 4 steps): 20 s on 16 vCPUs (Intel Xeon).", "r²SCAN single point with band energies (4 atoms, 500 k-points, bands at 278 k-points): 17 s on 4 vCPUs (AMD EPYC).", "Together these used 10 vCPU-minutes."]}}